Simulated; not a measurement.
{"formula": "Ag2ZnSiO4", "space_group": "Pc", "property": "effective masses", "method": {"name": "r²SCAN without spin–orbit coupling or phonons, as the bare bands' conductivity masses, averaged over each edge's carriers at 300 K", "program": "The DFT code and BoltzTraP2 26.3.1"}, "notes": ["A carrier's mass is the harmonic mean over directions.", "The distance to the next band is the least at one k-point, among the states within 0.1 eV of the edge.", "Coordinates of k are in the reciprocal axes of the conventional cell.", "The remaining notes are on the crystal's structure and ground state.", "r²SCAN puts Cu's and Ag's filled d levels too high, so such a compound's gap is typically 0.8 to 1.5 eV too narrow, and can close."], "caution": "Some of these results are doubtful; see the notes after them.", "structure": {"cell": {"a": 5.468, "b": 5.454, "c": 8.779, "beta": 127.53}, "sites": [["Ag", "2a", 0, 0.1992, 0], ["Ag", "2a", 0.2194, 0.2986, 0.7348], ["Zn", "2a", 0.4805, 0.1912, 0.4919], ["Si", "2a", 0.7337, 0.3117, 0.2436], ["O", "2a", 0.0643, 0.2892, 0.2812], ["O", "2a", 0.4735, 0.154, 0.0509], ["O", "2a", 0.6248, 0.4012, 0.7109], ["O", "2a", 0.7683, 0.2069, 0.4305]], "relaxed_in": "r²SCAN", "starting_structure": "a measured one from the Crystallography Open Database"}, "values": {"electron_mass_mₑ": 0.36, "electron_masses_by_direction_mₑ": {"at 2° from the normal to the ab plane": 0.31, "at 2° from a": 0.36, "along b": 0.42}, "electron_density_of_states_mass_mₑ": 0.35, "effective_density_of_conduction_states_at_300_K_per_cm3": 5.2e+18, "conduction_bottom_at": "Γ", "distance_to_the_next_conduction_band_eV": 3.27, "hole_mass_mₑ": 4.8, "hole_masses_by_direction_mₑ": {"at 17° from c": 2.4, "at 17° from the normal to the bc plane": 8.6, "along b": 13}, "hole_density_of_states_mass_mₑ": 13, "effective_density_of_valence_states_at_300_K_per_cm3": 1.1e+21, "valence_top_at": "zone-boundary point k = (0.5, 0, 0)", "distance_to_the_next_valence_band_eV": 0.0}, "ground_state": {"method": "r²SCAN", "program": "dft", "energy_above_hull_meV_per_atom": 15, "magnetic_order": "none"}, "notes_on_the_results": {"notes": ["The gap of these bands, 1.05 eV, is well under HSE06's with spin–orbit coupling, 2.17, so their edges may be other states than the real ones, or have other shapes."], "on_the_method": {"known_error": "We have no test on bands as narrow as its holes', whose masses depend strongly on the functional, and whose real carriers often hop as small polarons."}}, "run_times": {"this_property": ["r²SCAN single point with band energies, 5 runs (16 atoms, 54 k-points): from 9 s (bands at 78 k-points) to 26 s (bands at 320 k-points) on 16 vCPUs (AMD EPYC), summing to 1.8 min.", "r²SCAN single point with band energies, 2 runs (16 atoms, 54 k-points): 18 s (bands at 1 k-point) and 27 s (bands at 18 k-points) on 4 vCPUs.", "BoltzTraP2, band interpolation and Boltzmann transport (16 atoms, 7 bands, 614 irreducible k-points): 33 s on 4 vCPUs (AMD EPYC).", "Together these used 34 vCPU-minutes."]}}